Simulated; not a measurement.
{"formula": "HfPdPtZn", "space_group": "I-4m2", "property": "orbital make-up of the electronic states", "method": {"name": "r²SCAN, with Löwdin's projections of the states", "program": "our DFT code", "known_error": "In our tests on 61 crystals, our DFT code and VASP agreed within 0.05 eV on a centre and 1 point on a share nine times in ten, but another choice of orbitals often changes a share by 10 to 60% of itself, and typically moves a centre by 0.1 eV, or by 0.3 for an early metal's d and 0.7 for a metal's p."}, "notes": ["Our DFT code projects the states on free atoms' orbitals, made orthogonal by Löwdin's method, and our own script averages over energy, so counts and shares are approximate.", "A shell's centre is the mean energy of the middle 80% of its filled states, over all its element's atoms, and its marks are the means around their 10% and 90% points. Its count includes its share of the bonds, so a formally empty shell has one too.", "In our tests against measurement (in arXiv:1505.05245 and arXiv:2007.11150), r²SCAN put the d states of Zn and Cd 1.6 to 3.2 eV too high.", "Energies are from the Fermi level, and states are counted down to −12 eV, or −17 for Hf 5d and Zn 3d. A shell may have gaps between its marks, so its centre is a mean and needn't be a level. Weight in a distant band can pull a mark far out, and the centre too.", "Densities of states are of both spins, and are converged to about 5%, except beside narrow peaks and in dips. Those at the Fermi level are averaged over about 0.1 eV, so beside a steep edge they take in its tail.", "The rest of the states lies in shells that aren't named, such as most elements' outer s, or in no orbital, as between the atoms. Most metals' empty p shells aren't projected on, so their neighbours' counts and shares take in part of that weight.", "These states are calculated without spin–orbit coupling, which would split Hf 5d and Pt 5d."], "values": {"filled_shells": {"Hf 5d": {"electrons_per_atom": 3.2, "centre_eV": -3.37, "lower_mark_eV": -6.6, "upper_mark_eV": -0.6}, "Pd 4d": {"electrons_per_atom": 9.3, "centre_eV": -4.02, "lower_mark_eV": -5.8, "upper_mark_eV": -2.6}, "Pt 5d": {"electrons_per_atom": 9.0, "centre_eV": -4.18, "lower_mark_eV": -5.9, "upper_mark_eV": -2.6}, "Zn 3d": {"electrons_per_atom": 9.9, "centre_eV": -7.81, "lower_mark_eV": -8.0, "upper_mark_eV": -7.2}}, "states_at_the_fermi_level_per_eV_per_atom": 0.23, "mean_states_per_eV_per_atom_in_ranges_from_the_fermi_level": {"−1.5 to 0 eV": 0.33, "−0.3 to 0 eV": 0.26, "0 to 0.3 eV": 0.35, "0 to 1.5 eV": 0.48}, "shares_at_the_fermi_level_percent": {"Hf 5d": 30, "Pd 4d": 22, "Pt 5d": 13, "Zn 3d": 1, "the rest": 35}, "states_at_the_fermi_level_per_eV_per_atom_of_its_element": {"Hf 5d": 0.28, "Pd 4d": 0.2, "Pt 5d": 0.12, "Zn 3d": 0.005}}, "structure": {"cell": {"a": 4.074, "c": 7.642}, "sites": [["Hf", "2a", 0, 0, 0], ["Pd", "2c", 0, 0.5, 0.25], ["Pt", "2d", 0, 0.5, 0.75], ["Zn", "2b", 0, 0, 0.5]], "relaxed_in": "r²SCAN", "starting_structure": "a calculated one from the Alexandria database"}, "ground_state": {"method": "r²SCAN", "program": "our DFT code", "energy_above_hull_meV_per_atom": 56, "magnetic_order": "none"}, "notes_on_the_results": {"notes": ["Within 1.5 eV of the Fermi level the density of states, per eV and atom and averaged over about 0.1 eV, is highest (0.94) at +0.45 eV. It stays above half of that from +0.23 to +0.72 eV. Within 1.5 eV of the Fermi level it is lowest (0.23) at −0.05 eV."]}, "run_times": {"this_property": ["Our DFT code, r²SCAN single point with density of states (4 atoms, 10×10×10 k-mesh, 18×18×18 k-mesh for the density of states): 55 s on 4 vCPUs (AMD EPYC)."]}}